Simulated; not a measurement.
{"material": "amorphous SiO₂/largely crystalline HfO₂ with an oxide layer of 75% Zr and 25% Ge", "family": "dipole layers between amorphous silica and largely crystalline hafnia", "design": {"dopant": "Zr", "codopant": "Ge", "share": 25}, "added_cations_1e14_per_cm2": {"Ge": 1.81, "Zr": 5.44}, "method": "Learned potentials made this structure. NEP89 quenched the two films, and PET-MAD relaxed them, and then, with every mass set to 25 u, melted the middle of the stack at 5000 K, held it at 3200 K for 4.5 ps, cooled it to 1400 K in 9 ps and then to 100 K, and relaxed it. r²SCAN at 500 eV (PAW, Γ point, dipole correction) then relaxed it for up to 12 steps, towards 0.12 eV/Å. Atoms tagged 0 stayed where the potentials put them, and those tagged 2 moved as one body. The undoped stacks' and crystalline oxides' values were calculated beforehand in the DFT code, with the same PAW files. A threshold shift is the vacuum step of a blank, which is the same stack with a layer of HfO₂, less this stack's.", "check_against_measurements": "This method missed its check: for six elements, differences between mean shifts were 0.32 V off, where 0.25 was allowed and predicting no change gives 0.44. That supports a large change's direction, and not its size. The other quantities are unchecked. No measured shift was compared for Ge. No measured shift was compared for Zr.", "limits": "There is no silicon channel, gate metal or fixed charge, and the layer was put at the interface by hand. The potentials have no explicit long-range electrostatics. PET-MAD's energies favour large dipoles more than r²SCAN's do, so it probably exaggerates differences between layers. The slab's free faces can set its gap. The melt's height is fixed by an assumed volume for each oxide, which the added thickness mostly repeats.", "note": "This is one small glass. Its step scatters from glass to glass by 0.6 to 1.2 V, depending on the layer, so only the mean of many is a prediction. A state's shares are as the DFT code divides it among the atoms, and another division would give other shares.", "zero_of_the_shifts": "The blank only adds HfO₂ to HfO₂, which should shift nothing, yet its vacuum step lies 0.26 ± 0.05 V from that of the stack with no layer, for an unknown cause. So the zero of these shifts is unsure by about that much, and those from the blank were mostly more negative than the measured ones. This layer's mean shift is negative from the blank and positive from the stack with no layer, so the calculation doesn't show which way it moves a threshold.", "threshold_shift_of_all_cells_V": {"mean": -0.097, "standard_error": 0.07, "cells": 127, "mean_from_the_stack_with_no_layer": 0.168}, "r2SCAN": {"vacuum_step_hafnia_less_silica_eV": -0.575, "slab_gap_eV": 3.705, "highest_filled_state_shares": {"Si": 0.0, "O": 0.95, "Hf": 0.04, "Zr": 0.0, "Ge": 0.0}, "lowest_empty_state_shares": {"Si": 0.04, "O": 0.49, "Hf": 0.09, "Zr": 0.19, "Ge": 0.19}, "threshold_shift_V": -1.051, "largest_force_left_eV_per_angstrom": 1.277, "dopants": {"Ge": {"effective_coordination_number": 3.92, "oxygen_bond_angstrom": 1.76, "share_of_its_oxygens_on_Si": 0.43, "share_of_its_oxygens_on_Hf": 0.57}, "Zr": {"effective_coordination_number": 4.96, "oxygen_bond_angstrom": 2.061, "share_of_its_oxygens_on_Si": 0.44, "share_of_its_oxygens_on_Hf": 0.59}}, "Si_O_Si_bridges": 39, "oxygens_on_one_Si": 18, "O_O_bonds": 0}, "structure_from_the_learned_potentials": {"cell_angstrom": [10.5, 10.5, 29.0], "elements": "Si Si O O Si O O Si O Si Si Si O O O O Si Si O O O O Si O O O O O Si O Si O O O O O Si O Si O Si O O O O O O O O O Si O Si Si Si Si O Si O O O O O Si Si O O O O O O Si O O O O O O Hf O O O O O Hf O O Hf O Hf O O Hf O O O Hf Hf O Hf Hf O O Hf O O O O Hf Hf O Hf Hf Hf O O O O Hf O O O O O O O Hf O Hf Hf O O Hf O O O O Hf Hf Hf O Hf O O O Zr Ge O O Zr O O O Ge O Zr O O Zr Zr O O O O O O O Zr", "tags": "100111101110010111010010101001011010100111000111111010001110000100111010112212212112222221111121121222211212222121211112221111112122212121211122111111111111111111111111", "positions_angstrom": [[5.017, 4.06, 14.016], [10.06, 7.42, 6.267], [2.42, 7.739, 7.406], [3.688, 8.202, 9.766], [1.638, 1.17, 14.358], [0.684, 3.404, 9.474], [6.319, 4.461, 10.534], [6.4, 3.985, 6.814], [5.767, 10.315, 10.69], [2.598, 1.124, 12.146], [8.799, 1.044, 11.907], [7.18, 6.887, 5.961], [9.618, 8.591, 7.319], [4.155, 0.846, 12.403], [2.889, 2.609, 8.33], [0.725, 9.58, 9.93], [10.246, 3.302, 10.77], [7.659, 4.608, 9.632], [6.654, 5.325, 5.871], [10.039, 7.377, 11.432], [2.307, 5.9, 5.61], [6.117, 7.909, 5.23], [4.855, 4.809, 11.114], [0.992, 3.598, 6.804], [3.905, 4.169, 10.014], [8.722, 7.001, 5.401], [7.516, 7.758, 12.105], [6.251, 1.048, 8.377], [8.091, 9.01, 7.684], [4.479, 4.093, 12.502], [3.432, 8.661, 8.256], [2.253, 0.995, 10.589], [1.679, 10.498, 13.105], [0.709, 1.144, 8.251], [7.958, 1.739, 13.085], [4.889, 4.062, 7.383], [9.98, 7.979, 16.134], [2.571, 5.163, 8.084], [4.986, 8.916, 5.855], [2.213, 7.861, 11.887], [1.629, 0.211, 9.232], [8.206, 6.07, 10.136], [0.806, 8.001, 5.363], [0.138, 6.085, 7.028], [6.625, 2.439, 6.232], [4.575, 8.711, 12.293], [7.935, 1.13, 10.533], [0.155, 6.016, 18.292], [10.175, 1.847, 11.512], [8.76, 3.616, 10.246], [3.704, 7.742, 11.316], [2.778, 10.134, 8.248], [8.6, 6.695, 11.583], [1.266, 2.675, 8.139], [3.678, 4.028, 8.45], [6.469, 0.862, 6.753], [0.345, 4.305, 11.899], [5.227, 10.157, 12.187], [6.276, 10.289, 13.468], [7.447, 4.266, 8.013], [7.717, 10.283, 6.696], [4.834, 8.659, 7.462], [3.55, 8.438, 5.169], [6.917, 0.266, 9.66], [1.484, 5.181, 6.858], [7.299, 7.582, 7.446], [2.169, 2.288, 13.233], [7.761, 9.467, 9.182], [9.239, 10.025, 12.338], [5.354, 0.035, 5.828], [4.525, 6.359, 11.345], [2.321, 7.546, 5.791], [7.092, 4.443, 16.514], [7.793, 6.158, 18.345], [3.619, 4.304, 23.78], [6.065, 7.798, 23.828], [10.139, 0.757, 19.404], [6.384, 6.047, 22.016], [7.501, 0.799, 22.296], [2.449, 4.367, 20.046], [3.664, 6.043, 21.82], [10.304, 7.902, 19.961], [5.008, 7.826, 20.041], [8.918, 9.546, 21.819], [7.502, 4.298, 22.302], [8.872, 7.799, 23.777], [3.618, 0.799, 23.771], [2.253, 7.796, 22.298], [6.06, 0.794, 23.821], [1.185, 7.788, 18.452], [2.654, 0.776, 20.24], [2.494, 7.821, 20.1], [9.098, 9.59, 19.635], [9.409, 8.891, 14.895], [8.866, 0.801, 23.772], [2.618, 6.193, 17.953], [1.181, 4.262, 18.376], [10.166, 6.046, 23.405], [1.26, 5.833, 14.104], [2.253, 4.298, 22.302], [4.918, 9.544, 23.399], [6.383, 2.549, 22.014], [1.138, 9.547, 22.018], [6.53, 4.4, 18.444], [3.723, 7.934, 15.552], [6.063, 4.294, 23.831], [10.248, 4.083, 19.826], [8.912, 2.552, 21.82], [4.915, 6.045, 23.407], [2.25, 0.798, 22.3], [3.663, 2.554, 21.821], [9.202, 6.007, 19.747], [7.504, 7.796, 22.301], [3.779, 2.526, 19.667], [1.134, 6.046, 22.011], [1.946, 4.28, 16.336], [7.755, 4.354, 20.154], [7.765, 7.83, 20.214], [9.054, 2.396, 19.668], [8.87, 4.304, 23.777], [3.666, 9.544, 21.815], [1.133, 2.547, 22.01], [2.468, 2.558, 18.113], [4.941, 2.969, 17.669], [7.474, 2.471, 18.374], [6.623, 4.121, 13.971], [7.797, 5.503, 15.115], [5.08, 9.281, 17.958], [10.165, 9.546, 23.407], [3.901, 6.043, 19.662], [0.815, 7.794, 23.827], [0.809, 0.798, 23.829], [4.915, 2.547, 23.406], [4.971, 4.248, 19.885], [0.813, 4.294, 23.828], [10.129, 3.038, 17.488], [3.622, 7.797, 23.77], [3.748, 9.597, 19.703], [10.164, 2.547, 23.404], [6.66, 1.666, 14.605], [7.711, 0.718, 20.191], [6.493, 0.736, 18.108], [6.389, 9.545, 22.008], [8.912, 6.049, 21.819], [2.552, 9.413, 17.967], [6.471, 7.753, 18.654], [9.665, 2.613, 15.886], [4.125, 4.889, 15.094], [5.709, 0.516, 16.141], [3.859, 9.63, 16.413], [9.294, 6.538, 15.926], [8.861, 5.759, 12.987], [2.752, 0.914, 15.526], [10.437, 4.966, 13.455], [4.798, 2.543, 14.636], [3.49, 2.954, 16.354], [7.58, 9.558, 18.201], [5.006, 0.858, 19.422], [2.507, 6.225, 15.704], [0.548, 8.97, 11.762], [9.954, 8.721, 17.602], [6.926, 7.31, 14.828], [8.159, 1.736, 15.866], [0.231, 1.518, 14.988], [1.113, 7.68, 16.181], [9.539, 4.02, 14.73], [5.294, 6.104, 18.16], [7.716, 8.739, 13.806]]}, "structure_after_r2SCAN": {"cell_angstrom": [10.5, 10.5, 29.0], "elements": "Si Si O O Si O O Si O Si Si Si O O O O Si Si O O O O Si O O O O O Si O Si O O O O O Si O Si O Si O O O O O O O O O Si O Si Si Si Si O Si O O O O O Si Si O O O O O O Si O O O O O O Hf O O O O O Hf O O Hf O Hf O O Hf O O O Hf Hf O Hf Hf O O Hf O O O O Hf Hf O Hf Hf Hf O O O O Hf O O O O O O O Hf O Hf Hf O O Hf O O O O Hf Hf Hf O Hf O O O Zr Ge O O Zr O O O Ge O Zr O O Zr Zr O O O O O O O Zr", "tags": "100111101110010111010010101001011010100111000111111010001110000100111010112212212112222221111121121222211212222121211112221111112122212121211122111111111111111111111111", "positions_angstrom": [[5.222, 4.058, 13.832], [10.06, 7.42, 6.267], [2.42, 7.739, 7.406], [3.626, 8.156, 9.755], [1.774, 0.93, 14.096], [0.622, 3.439, 9.4], [6.258, 4.401, 10.483], [6.4, 3.985, 6.814], [5.73, 9.989, 10.48], [2.776, 1.114, 11.949], [8.739, 1.023, 11.85], [7.18, 6.887, 5.961], [9.618, 8.591, 7.319], [4.335, 0.86, 12.147], [2.889, 2.609, 8.33], [0.809, 9.6, 10.034], [10.208, 3.2, 10.691], [7.614, 4.543, 9.632], [6.654, 5.325, 5.871], [9.996, 7.31, 11.244], [2.307, 5.9, 5.61], [6.117, 7.909, 5.23], [4.833, 4.83, 11.081], [0.992, 3.598, 6.804], [3.85, 4.221, 10.004], [8.722, 7.001, 5.401], [7.54, 7.591, 12.192], [6.251, 1.048, 8.377], [8.091, 9.01, 7.684], [4.443, 4.084, 12.439], [3.432, 8.661, 8.256], [2.326, 1.126, 10.438], [1.861, 10.39, 12.79], [0.709, 1.144, 8.251], [8.101, 1.871, 13.075], [4.889, 4.062, 7.383], [10.373, 7.686, 15.538], [2.571, 5.163, 8.084], [4.986, 8.916, 5.855], [2.158, 7.705, 11.883], [1.628, 0.211, 9.224], [8.137, 6.02, 10.087], [0.806, 8.001, 5.363], [0.138, 6.085, 7.028], [6.625, 2.439, 6.232], [4.442, 8.748, 12.287], [7.659, 1.148, 10.644], [0.336, 5.588, 17.711], [10.121, 1.681, 11.275], [8.708, 3.555, 10.242], [3.652, 7.709, 11.305], [2.778, 10.134, 8.248], [8.621, 6.568, 11.536], [1.266, 2.675, 8.139], [3.678, 4.028, 8.45], [6.469, 0.862, 6.753], [0.36, 4.084, 11.857], [5.305, 10.067, 12.024], [6.476, 10.17, 13.17], [7.447, 4.266, 8.013], [7.717, 10.283, 6.696], [4.834, 8.659, 7.462], [3.55, 8.438, 5.169], [6.88, 0.207, 9.63], [1.484, 5.181, 6.858], [7.299, 7.582, 7.446], [2.307, 2.174, 13.128], [7.881, 9.524, 9.172], [9.144, 10.004, 12.269], [5.354, 0.035, 5.828], [4.587, 6.391, 11.336], [2.321, 7.546, 5.791], [7.275, 3.517, 15.807], [8.015, 5.522, 17.346], [3.794, 3.819, 23.162], [6.239, 7.313, 23.21], [10.351, 0.275, 18.854], [6.559, 5.561, 21.398], [7.676, 0.314, 21.678], [2.655, 3.913, 19.496], [3.838, 5.558, 21.202], [10.481, 7.429, 19.403], [5.236, 7.322, 19.343], [9.093, 9.061, 21.201], [7.676, 3.812, 21.684], [9.047, 7.314, 23.159], [3.793, 0.314, 23.153], [2.428, 7.31, 21.68], [6.234, 0.309, 23.203], [1.403, 7.355, 17.963], [2.83, 0.296, 19.629], [2.705, 7.356, 19.549], [9.315, 9.105, 19.011], [9.944, 8.58, 14.23], [9.041, 0.316, 23.154], [2.81, 5.774, 17.469], [1.357, 3.831, 17.891], [10.341, 5.561, 22.787], [1.525, 5.541, 13.723], [2.428, 3.813, 21.684], [5.092, 9.059, 22.782], [6.558, 2.064, 21.396], [1.313, 9.062, 21.4], [6.643, 3.806, 17.832], [4.049, 7.489, 15.098], [6.238, 3.808, 23.214], [10.433, 3.675, 19.363], [9.086, 2.067, 21.202], [5.09, 5.56, 22.79], [2.424, 0.313, 21.682], [3.837, 2.069, 21.203], [9.34, 5.519, 19.106], [7.679, 7.311, 21.684], [3.948, 2.036, 19.089], [1.308, 5.561, 21.393], [1.996, 3.865, 15.848], [7.896, 3.989, 19.486], [7.918, 7.205, 19.453], [9.311, 1.937, 19.069], [9.045, 3.819, 23.16], [3.84, 9.059, 21.197], [1.307, 2.062, 21.392], [2.604, 2.148, 17.58], [5.082, 2.474, 17.163], [7.608, 1.99, 17.942], [6.595, 4.882, 13.712], [8.012, 5.316, 15.08], [5.301, 8.852, 17.402], [10.34, 9.061, 22.789], [4.143, 5.567, 19.094], [0.989, 7.309, 23.21], [0.984, 0.313, 23.211], [5.09, 2.062, 22.789], [5.173, 3.768, 19.318], [0.988, 3.809, 23.21], [10.223, 2.613, 17.163], [3.797, 7.312, 23.152], [3.978, 9.137, 19.132], [10.338, 2.062, 22.787], [6.857, 1.517, 14.608], [7.914, 0.183, 19.573], [6.715, 0.198, 17.674], [6.564, 9.06, 21.39], [9.087, 5.564, 21.201], [2.775, 8.979, 17.461], [6.646, 7.261, 17.866], [9.724, 2.188, 15.564], [4.288, 4.549, 15.064], [5.835, 0.126, 15.727], [4.031, 9.22, 15.88], [9.814, 6.205, 15.258], [8.977, 5.602, 12.851], [2.954, 0.593, 15.159], [10.515, 4.815, 13.393], [5.15, 2.461, 14.239], [3.604, 2.609, 15.84], [7.81, 9.043, 17.585], [5.207, 0.378, 18.949], [2.704, 5.867, 15.305], [0.492, 8.83, 11.824], [10.179, 8.328, 17.034], [7.343, 7.354, 15.1], [8.462, 0.999, 15.678], [0.357, 1.154, 14.711], [1.492, 7.49, 15.708], [9.646, 3.722, 14.577], [5.51, 5.56, 17.517], [7.916, 8.686, 13.736]]}, "run_times": ["melt and quench of 2 cells with the learned potential PET-MAD, 64 runs (168 atoms): 2,061 to 4,903 s each on 4 vCPUs (AMD EPYC, Intel Xeon).", "r²SCAN relaxation, 128 runs (168 atoms): 101 to 600 s each on 16 vCPUs (AMD EPYC, Intel Xeon).", "HSE06 single point, 4 runs (168 atoms): 434 to 776 s each on 16 vCPUs (AMD EPYC, Intel Xeon)."]}